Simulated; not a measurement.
{"material": "amorphous SiO₂/largely crystalline HfO₂ with an oxide layer of 75% Lu and 25% P", "family": "dipole layers between amorphous silica and largely crystalline hafnia", "design": {"dopant": "Lu", "codopant": "P", "share": 25}, "added_cations_1e14_per_cm2": {"Lu": 5.44, "P": 1.81}, "method": "Learned potentials made this structure. NEP89 quenched the two films, and PET-MAD relaxed them, and then, with every mass set to 25 u, melted the middle of the stack at 5000 K, held it at 3200 K for 4.5 ps, cooled it to 1400 K in 9 ps and then to 100 K, and relaxed it. r²SCAN at 500 eV (PAW, Γ point, dipole correction) then relaxed it for up to 12 steps, towards 0.12 eV/Å. Atoms tagged 0 stayed where the potentials put them, and those tagged 2 moved as one body. The undoped stacks' and crystalline oxides' values were calculated beforehand in the DFT code, with the same PAW files. A threshold shift is the vacuum step of a blank, which is the same stack with a layer of HfO₂, less this stack's. In trials with P alone, no chain of bonds joined the silica to the hafnia in 3 of 16 cells. The shift of such a cell is that of two separate faces with the oxide between them, and not of a bonded gate stack.", "check_against_measurements": "This method missed its check: for six elements, differences between mean shifts were 0.32 V off, where 0.25 was allowed and predicting no change gives 0.44. That supports a large change's direction, and not its size. The other quantities are unchecked. No measured shift was compared for Lu. No measured shift was compared for P.", "limits": "There is no silicon channel, gate metal or fixed charge, and the layer was put at the interface by hand. The potentials have no explicit long-range electrostatics. PET-MAD's energies favour large dipoles more than r²SCAN's do, so it probably exaggerates differences between layers. The slab's free faces can set its gap. The melt's height is fixed by an assumed volume for each oxide, which the added thickness mostly repeats.", "note": "This is one small glass. Its step scatters from glass to glass by 0.6 to 1.2 V, depending on the layer, so only the mean of many is a prediction. A state's shares are as the DFT code divides it among the atoms, and another division would give other shares.", "zero_of_the_shifts": "The blank only adds HfO₂ to HfO₂, which should shift nothing, yet its vacuum step lies 0.26 ± 0.05 V from that of the stack with no layer, for an unknown cause. So the zero of these shifts is unsure by about that much, and those from the blank were mostly more negative than the measured ones.", "threshold_shift_of_all_cells_V": {"mean": -0.301, "standard_error": 0.088, "cells": 125, "mean_from_the_stack_with_no_layer": -0.046}, "r2SCAN": {"vacuum_step_hafnia_less_silica_eV": -2.312, "slab_gap_eV": 3.69, "highest_filled_state_shares": {"Si": 0.03, "O": 0.9, "Hf": 0.0, "Lu": 0.07, "P": 0.0}, "lowest_empty_state_shares": {"Si": 0.0, "O": 0.39, "Hf": 0.61, "Lu": 0.0, "P": 0.0}, "threshold_shift_V": 0.529, "largest_force_left_eV_per_angstrom": 0.092, "dopants": {"Lu": {"effective_coordination_number": 4.87, "oxygen_bond_angstrom": 2.175, "share_of_its_oxygens_on_Si": 0.44, "share_of_its_oxygens_on_Hf": 0.52}, "P": {"effective_coordination_number": 3.95, "oxygen_bond_angstrom": 1.533, "share_of_its_oxygens_on_Si": 0.38, "share_of_its_oxygens_on_Hf": 0.25}}, "Si_O_Si_bridges": 40, "oxygens_on_one_Si": 16, "O_O_bonds": 0}, "structure_from_the_learned_potentials": {"cell_angstrom": [10.5, 10.5, 30.0], "elements": "Si Si Si O O Si O Si O O O O O Si O Si O Si O O O Si O O Si O O O O O Si Si Si O Si Si O Si O O O O Si O Si O O O O O Si Si O O O Si Si O O O Si O O Si O O O O O O O O O O Hf O Hf Hf Hf O O Hf O O O O O O Hf Hf O Hf Hf O O Hf Hf O O Hf Hf Hf O O O Hf O Hf O Hf Hf O O O O O Hf O O Hf O O O O O O O O O O Hf O O O O O Hf O O Hf O O O Hf Lu Lu O O O Lu O O O O O O P Lu O Lu P O O Lu O O", "tags": "0111111110000101010111011111001000110011111001111100000000010000100101112111222211211221122121221212212121112212111211221111212112112221212222211111111111111111111111", "positions_angstrom": [[6.223, 4.49, 6.851], [5.441, 4.647, 9.74], [8.561, 2.449, 11.198], [4.329, 0.731, 10.728], [8.996, 9.121, 12.689], [2.473, 5.378, 10.163], [1.076, 4.947, 9.448], [9.001, 9.75, 14.188], [10.348, 9.185, 14.867], [4.187, 0.811, 6.2], [7.568, 8.087, 6.302], [6.368, 3.982, 8.379], [7.666, 4.291, 6.103], [7.236, 8.53, 16.205], [9.73, 7.758, 7.783], [2.891, 0.521, 11.523], [4.166, 2.169, 8.394], [3.466, 8.008, 14.404], [9.373, 4.705, 8.037], [7.593, 3.495, 11.95], [8.934, 3.418, 14.36], [1.021, 9.292, 15.981], [4.89, 8.663, 6.655], [8.337, 8.881, 17.288], [9.324, 7.633, 12.072], [6.062, 6.061, 10.375], [8.26, 7.22, 10.918], [6.576, 9.13, 10.773], [3.679, 10.112, 8.494], [10.27, 10.38, 7.511], [7.251, 10.302, 9.796], [9.988, 9.17, 8.524], [6.169, 7.696, 7.111], [6.127, 0.39, 8.676], [6.803, 7.538, 10.256], [6.049, 3.334, 12.487], [9.416, 6.224, 5.753], [9.2, 7.764, 6.248], [9.492, 3.284, 10.199], [2.274, 4.777, 11.668], [2.33, 4.715, 14.289], [5.782, 8.983, 16.844], [1.58, 8.347, 10.484], [8.571, 9.499, 9.202], [10.389, 3.931, 9.05], [4.663, 8.989, 14.085], [7.83, 1.138, 10.572], [5.302, 3.645, 11.034], [0.336, 7.715, 11.398], [2.422, 8.671, 15.509], [9.216, 4.729, 6.407], [3.746, 9.859, 6.874], [6.428, 7.874, 8.734], [5.076, 3.48, 6.245], [2.205, 9.547, 6.333], [0.645, 10.102, 6.177], [0.906, 2.618, 6.508], [0.977, 9.071, 9.144], [0.717, 1.18, 5.705], [3.855, 4.954, 9.384], [3.995, 2.358, 6.774], [5.842, 6.102, 6.812], [2.51, 2.918, 6.382], [4.596, 0.791, 9.157], [2.473, 7.028, 10.18], [0.59, 2.769, 8.128], [10.373, 3.712, 5.831], [2.364, 9.513, 11.248], [10.183, 8.895, 5.482], [6.908, 6.976, 15.83], [3.18, 0.752, 13.121], [5.61, 4.411, 13.7], [9.923, 4.653, 22.696], [4.65, 0.645, 20.876], [8.181, 4.924, 18.76], [9.645, 6.634, 18.488], [1.174, 0.518, 22.989], [6.423, 8.427, 24.086], [2.919, 3.18, 24.088], [6.423, 9.9, 22.696], [4.374, 3.081, 20.101], [10.094, 1.939, 20.31], [6.422, 1.928, 22.503], [4.033, 6.665, 15.236], [3.78, 8.168, 18.672], [4.671, 1.884, 24.461], [1.173, 1.888, 24.461], [1.237, 8.404, 20.189], [6.222, 1.929, 20.361], [9.922, 3.182, 24.088], [2.924, 9.903, 22.702], [1.263, 4.473, 18.96], [6.42, 3.179, 24.087], [3.075, 0.717, 18.641], [1.173, 7.136, 24.461], [9.926, 8.431, 24.09], [2.656, 1.582, 16.75], [2.923, 1.931, 22.502], [3.552, 2.578, 15.105], [4.672, 0.517, 22.987], [4.67, 5.765, 22.981], [4.768, 10.06, 18.325], [6.426, 7.177, 22.499], [4.812, 6.21, 20.805], [8.168, 1.884, 24.459], [10.068, 7.434, 20.456], [1.438, 3.094, 20.395], [2.846, 1.649, 20.399], [8.174, 7.134, 24.454], [1.172, 5.77, 22.985], [6.679, 7.43, 20.433], [1.169, 4.331, 24.514], [9.781, 3.806, 19.282], [4.348, 0.526, 16.502], [1.136, 0.673, 20.928], [4.671, 4.325, 24.509], [4.117, 4.56, 15.116], [1.091, 5.91, 20.742], [9.929, 1.933, 22.504], [2.923, 8.429, 24.088], [1.211, 0.308, 16.413], [3.032, 5.536, 19.137], [7.572, 9.373, 14.842], [8.11, 1.132, 20.811], [8.171, 4.326, 24.51], [8.268, 6.02, 20.763], [9.925, 9.903, 22.701], [6.3, 0.931, 18.654], [2.107, 3.191, 17.746], [6.422, 4.65, 22.696], [2.825, 7.223, 20.249], [6.079, 9.054, 19.59], [4.674, 7.132, 24.454], [2.921, 7.18, 22.501], [9.933, 7.182, 22.502], [9.818, 0.86, 18.798], [8.171, 5.765, 22.983], [8.465, 8.599, 20.409], [2.919, 4.653, 22.699], [8.172, 0.515, 22.988], [4.675, 9.574, 24.513], [8.171, 9.575, 24.513], [1.175, 9.579, 24.518], [4.907, 4.752, 19.186], [8.129, 10.15, 18.939], [4.862, 0.53, 14.373], [6.403, 6.259, 18.747], [1.14, 5.844, 17.344], [9.498, 6.46, 13.179], [1.246, 6.04, 13.068], [5.828, 1.888, 13.101], [9.786, 6.594, 15.881], [8.081, 4.605, 16.908], [9.63, 1.982, 12.346], [6.764, 3.728, 19.556], [1.928, 1.761, 11.223], [9.675, 2.2, 13.893], [2.293, 2.792, 13.045], [2.567, 7.511, 13.193], [8.229, 5.415, 15.023], [0.016, 6.839, 17.168], [0.545, 8.298, 17.236], [0.642, 2.236, 14.257], [4.977, 7.021, 17.097], [4.733, 4.793, 17.107], [8.993, 0.884, 14.39]]}, "structure_after_r2SCAN": {"cell_angstrom": [10.5, 10.5, 30.0], "elements": "Si Si Si O O Si O Si O O O O O Si O Si O Si O O O Si O O Si O O O O O Si Si Si O Si Si O Si O O O O Si O Si O O O O O Si Si O O O Si Si O O O Si O O Si O O O O O O O O O O Hf O Hf Hf Hf O O Hf O O O O O O Hf Hf O Hf Hf O O Hf Hf O O Hf Hf Hf O O O Hf O Hf O Hf Hf O O O O O Hf O O Hf O O O O O O O O O O Hf O O O O O Hf O O Hf O O O Hf Lu Lu O O O Lu O O O O O O P Lu O Lu P O O Lu O O", "tags": "0111111110000101010111011111001000110011111001111100000000010000100101112111222211211221122121221212212121112212111211221111212112112221212222211111111111111111111111", "positions_angstrom": [[6.223, 4.49, 6.851], [5.482, 4.648, 9.721], [8.614, 2.398, 11.163], [4.373, 0.684, 10.728], [9.371, 9.113, 12.508], [2.516, 5.375, 10.102], [1.096, 4.938, 9.435], [9.522, 9.645, 14.031], [10.932, 9.069, 14.592], [4.187, 0.811, 6.2], [7.568, 8.087, 6.302], [6.368, 3.982, 8.379], [7.666, 4.291, 6.103], [7.822, 8.41, 16.112], [9.73, 7.758, 7.783], [2.943, 0.436, 11.522], [4.166, 2.169, 8.394], [3.951, 7.895, 14.214], [9.373, 4.705, 8.037], [7.714, 3.515, 11.901], [9.02, 3.237, 14.296], [1.576, 9.26, 15.731], [4.89, 8.663, 6.655], [8.942, 8.742, 17.181], [9.488, 7.564, 11.96], [6.116, 6.049, 10.375], [8.342, 7.214, 10.872], [6.62, 9.11, 10.781], [3.679, 10.112, 8.494], [10.27, 10.38, 7.511], [7.249, 10.294, 9.784], [9.988, 9.17, 8.524], [6.169, 7.696, 7.111], [6.127, 0.39, 8.676], [6.853, 7.529, 10.244], [6.179, 3.303, 12.4], [9.416, 6.224, 5.753], [9.2, 7.764, 6.248], [9.561, 3.253, 10.211], [2.366, 4.803, 11.628], [2.641, 4.689, 14.264], [6.375, 8.914, 16.7], [1.664, 8.29, 10.401], [8.571, 9.499, 9.202], [10.389, 3.931, 9.05], [5.163, 8.824, 13.797], [7.825, 1.141, 10.531], [5.371, 3.616, 10.996], [0.503, 7.52, 11.313], [3.029, 8.745, 15.301], [9.216, 4.729, 6.407], [3.746, 9.859, 6.874], [6.428, 7.874, 8.734], [5.076, 3.48, 6.245], [2.205, 9.547, 6.333], [0.645, 10.102, 6.177], [0.906, 2.618, 6.508], [0.977, 9.071, 9.144], [0.717, 1.18, 5.705], [3.901, 4.917, 9.352], [3.995, 2.358, 6.774], [5.842, 6.102, 6.812], [2.51, 2.918, 6.382], [4.596, 0.791, 9.157], [2.589, 7.021, 10.016], [0.59, 2.769, 8.128], [10.373, 3.712, 5.831], [2.404, 9.439, 11.236], [10.183, 8.895, 5.482], [7.448, 6.854, 15.789], [3.308, 0.63, 13.107], [5.739, 4.339, 13.613], [10.65, 4.627, 22.529], [5.363, 0.602, 20.718], [8.882, 4.866, 18.637], [10.381, 6.516, 18.278], [1.901, 0.492, 22.822], [7.15, 8.4, 23.919], [3.646, 3.154, 23.921], [7.15, 9.874, 22.53], [5.094, 3.023, 19.942], [10.809, 1.886, 20.137], [7.15, 1.902, 22.336], [4.483, 6.605, 15.139], [4.45, 8.148, 18.557], [5.398, 1.857, 24.294], [1.9, 1.862, 24.294], [1.931, 8.346, 20.01], [6.932, 1.876, 20.188], [10.65, 3.156, 23.921], [3.651, 9.877, 22.535], [1.951, 4.442, 18.816], [7.147, 3.152, 23.921], [3.724, 0.643, 18.515], [1.9, 7.11, 24.295], [10.653, 8.404, 23.923], [3.192, 1.467, 16.652], [3.65, 1.904, 22.336], [3.892, 2.488, 14.994], [5.4, 0.49, 22.821], [5.398, 5.738, 22.814], [5.434, 10.022, 18.166], [7.153, 7.15, 22.332], [5.525, 6.17, 20.658], [8.896, 1.857, 24.292], [10.771, 7.376, 20.272], [2.164, 3.068, 20.235], [3.561, 1.625, 20.244], [8.901, 7.107, 24.288], [1.899, 5.743, 22.818], [7.38, 7.387, 20.252], [1.896, 4.304, 24.348], [10.487, 3.749, 19.151], [4.894, 0.446, 16.337], [1.856, 0.639, 20.767], [5.398, 4.298, 24.342], [4.402, 4.477, 15.103], [1.794, 5.868, 20.595], [10.656, 1.906, 22.337], [3.651, 8.402, 23.921], [1.698, 0.269, 16.215], [3.733, 5.5, 19.011], [8.161, 9.154, 14.724], [8.828, 1.075, 20.642], [8.898, 4.3, 24.343], [8.988, 5.988, 20.603], [10.652, 9.877, 22.534], [6.984, 0.886, 18.475], [2.778, 3.154, 17.604], [7.149, 4.624, 22.529], [3.527, 7.176, 20.109], [6.773, 9.017, 19.444], [5.401, 7.105, 24.288], [3.649, 7.154, 22.334], [10.66, 7.156, 22.335], [10.527, 0.817, 18.619], [8.899, 5.739, 22.816], [9.183, 8.549, 20.213], [3.647, 4.626, 22.532], [8.9, 0.488, 22.821], [5.402, 9.547, 24.346], [8.898, 9.549, 24.347], [1.902, 9.552, 24.351], [5.608, 4.699, 19.037], [8.818, 10.115, 18.765], [5.126, 0.387, 14.151], [7.088, 6.2, 18.595], [1.923, 5.818, 17.16], [9.63, 6.432, 13.118], [1.466, 6.037, 13.139], [6.008, 1.824, 12.942], [10.521, 6.373, 15.65], [8.776, 4.51, 16.812], [9.649, 1.812, 12.282], [7.466, 3.673, 19.425], [2.016, 1.706, 11.249], [9.885, 2.123, 13.784], [2.613, 2.812, 12.955], [2.937, 7.381, 13.105], [8.711, 5.329, 14.92], [0.731, 6.722, 16.942], [1.149, 8.215, 16.963], [0.848, 2.406, 14.01], [5.511, 6.952, 16.959], [5.324, 4.729, 16.995], [9.496, 0.743, 14.406]]}, "run_times": ["melt and quench of 2 cells with the learned potential PET-MAD, 64 runs (166 atoms): 4,031 to 7,036 s each on 4 vCPUs (AMD EPYC).", "r²SCAN relaxation, 126 runs (166 atoms): 109 to 1,159 s each on 16 vCPUs (AMD EPYC, Intel Xeon).", "HSE06 single point, 4 runs (166 atoms): 487 to 1,197 s each on 16 vCPUs (AMD EPYC, Intel Xeon)."]}